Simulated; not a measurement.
{"formula": "C4H6FN3Zn", "space_group": "I-42d", "property": "second-order optical susceptibility", "method": {"name": "r²SCAN perturbation theory to third order, for the electrons at low frequency with the ions held, on the structure from r²SCAN+rVV10", "program": "The DFT code, with our own scripts for the figures over directions", "known_error": "In our tests on 17 crystals with gaps over 1.5 eV in r²SCAN, a main entry was typically 15% from the one measured with infrared light and at worst 3 times it, in NaNO₂, and small entries were far rougher."}, "notes": ["The response has local fields but no excitons, and keeps r²SCAN's own gap, which is about 5.2 eV on its k-mesh, though a mesh can miss the band edges.", "d is half of χ⁽²⁾, in Voigt's notation with x, y and z along a, b and c. Symmetry, and Kleinman's at low frequency, gives the entries that aren't listed, and all change sign in the inverted crystal.", "A powder's d is Kurtz and Perry's root mean square over orientations, which ignores phase matching. The largest d is a size, without its sign.", "Miller's ratio is the powder's d over the cube of the mean linear susceptibility.", "The groups that contain hydrogen are held in one orientation here. In a real crystal such groups often turn or are disordered, which can average their share of the effect away.", "A direction in square brackets is a lattice vector's.", "The remaining notes are on the crystal's structure and ground state.", "The gap in r²SCAN+rVV10 is typically 20 to 30% too narrow, by our tests."], "values": {"powder_d_pm_per_V": 0.07, "largest_d_with_pump_and_harmonic_polarised_alike_pm_per_V": 0.09, "light_polarised_for_that_d": "along [112]", "d_pm_per_V": {"d14": -0.08}, "refractive_indices_for_light_polarised": {"across c": 1.605, "along c": 1.617}, "miller_ratio_pm_per_V": 0.017}, "structure": {"cell": {"a": 13.33, "c": 6.452}, "sites": [["Zn", "8d", 0.1924, 0.25, 0.125], ["C", "16e", 0.0103, 0.1543, 0.7933], ["C", "16e", 0.0215, 0.7113, 0.2704], ["N", "8d", 0.0411, 0.25, 0.125], ["N", "16e", 0.1165, 0.7259, 0.2186], ["H", "16e", 0.0265, 0.0764, 0.8344], ["H", "16e", 0.0493, 0.6559, 0.5722], ["H", "16e", 0.0789, 0.1849, 0.7275], ["F", "8d", 0.6849, 0.25, 0.125]], "relaxed_in": "r²SCAN+rVV10", "starting_structure": "a measured one from the Crystallography Open Database"}, "ground_state": {"method": "r²SCAN+rVV10", "program": "dft", "energy_above_hull_meV_per_atom": 111, "magnetic_order": "none"}, "run_times": {"this_property": ["r²SCAN DFPT Raman tensors and χ⁽²⁾ with their ground state (60 atoms, 3×3×3 k-mesh, further k-points of its own for the field's response): 3.9 min on 16 vCPUs (Intel Xeon)."]}}